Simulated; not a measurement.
{"formula": "TiO2", "space_group": "P2_1/c", "property": "point defect", "of": {"defect": "Si on Ti's site"}, "method": {"name": "r²SCAN supercell at one k-point, searched from several starting structures in PBEsol, relaxed in VASP, given its energies by single points in our DFT code, corrected for its size, and set against HSE06's band edges", "program": "VASP 6.6.1 for the supercells' structures, with our DFT code for their energies, our DFT code for the band edges and the permittivity, and pydefect 0.10.1 for the correction", "known_error": "This sort of defect wasn't checked systematically, but donors' levels deeper than 0.1 eV were 0.4 eV from measured ones on average, and anion vacancies' 0.6 eV; formation energies were 0.5 eV off for Schottky and Frenkel pairs, nearly all in halides, and a like calculation of neutral oxygen vacancies was 0.8 eV off. All those tests but the oxygen vacancies' had VASP's energies for the supercells, and not our DFT code's. The cells weren't relaxed again in our DFT code, which would usually change the energies only slightly. A capture's relaxation and emission peak are more sensitive to that."}, "notes": ["Charges from +2 to −2 were calculated, in a supercell of 96 atoms whose images lie 10.1 Å apart. There, at one mean-value k-point, away from Γ, VASP relaxed 16 defect structures with PBEsol, and then, with r²SCAN, the best at each charge that the defect held. A relaxation stops, often at its first step in the second functional, once it is predicted to gain under 4 meV more in the first or 8 meV in the second, and that gain is counted. One that runs out of steps may have up to 50 meV left. The size correction (after Kumagai and Oba) uses a static permittivity of 21 to 30 by axis.", "O₂ is taken as no richer than at 1000 K and 1 bar, and all else is at 0 K.", "An electron that might trap itself beside it wasn't sought. This Si has no valence electron left to give once the defect's charge is 0, so at +2 the further holes are on the host's atoms. Only the nearest neighbours are listed, so longer bonds may be left out. In such a compound of Ti, HSE06's gap may be too wide as well as too narrow, and the levels' depths err with it. The edges' error also passes into the formation energies of charged states, and of those with a shallow or localised carrier.", "The remaining notes are on the crystal's structure and ground state.", "The gap in r²SCAN is typically 20 to 30% too narrow, by our tests."], "structure": {"cell": {"a": 4.804, "b": 4.866, "c": 5.04, "beta": 99.87}, "sites": [["Ti", "4e", 0.223, 0.0545, 0.2855], ["O", "4e", 0.0537, 0.742, 0.5366], ["O", "4e", 0.4365, 0.1777, 0.6477]], "relaxed_in": "r²SCAN", "starting_structure": "a calculated one from the Materials Project"}, "values": {"host_band_gap_eV": 3.84, "stable_charges": null, "transition_levels": [{"charges": "+2/+1", "above_valence_band_eV": null, "below_conduction_band_eV": null}, {"charges": "+1/0", "above_valence_band_eV": 0.76, "below_conduction_band_eV": 3.08}], "formation_energy_with_fermi_level_at_valence_band_top_eV": {"+2": null, "+1": 0.81, "0": 1.56}, "formation_energy_with_fermi_level_in_mid_gap_eV": 1.56, "growth_for_these_energies": {"favours_the_defect": "most", "chemical_potentials_from_elements_at_0_K_eV": {"Si": -3.06, "Ti": -3.85}, "in_equilibrium_with": ["solid SiO₂ from the Materials Project"]}, "unpaired_electrons": {"+2": null, "+1": 1, "0": 0}, "capture_of_a_carrier": {"charge_before": 1, "captures": "electron", "zero_phonon_line_eV": 3.08, "relaxation_energy_eV": 0.68, "mean_phonon_energy_meV": 68, "huang_rhys_factor": 10.0, "classical_barrier_to_nonradiative_capture_eV": 2.12, "emission_peak_if_radiative_eV": 2.4, "emission_width_at_300_K_eV": 0.54}}, "ground_state": {"method": "r²SCAN", "program": "our DFT code", "energy_above_hull_meV_per_atom": 41, "magnetic_order": "none"}, "notes_on_the_results": {"notes": ["Aligned by the mean electrostatic potential, HSE06's valence-band top lies 0.60 eV below r²SCAN's, and its conduction-band bottom 0.56 eV above r²SCAN's, whose gap is 2.68 eV with the supercell's settings. Unless it is said below, a deep level stays put while those edges move, so its depth changes by that edge's shift.", "The formation energies and levels are from single points in our DFT code with r²SCAN, at the same k-point, on the structures that VASP relaxed: the perfect cell's and the defect's at charges of +2, +1 and 0, and also as the trapped hole distorts it. The elements' energies are our DFT code's too, as the chemical potentials are. The structures, the spins, the orbitals that decide which states count and the relaxation that follows a capture are VASP's. So are r²SCAN's own gap and band edges above.", "At a charge of 0, it has 6 O at 1.75 to 1.99 Å, where Ti had 7 O at 1.86 to 2.22 Å (of which 1 O is now 2.79 Å away), and lies 0.3 Å off the site. At a charge of +1, with one unpaired electron and 49% of the atoms' spin on one O, it has 6 O at 1.75 to 1.94 Å, where Ti had 7 O at 1.86 to 2.22 Å (of which 1 O is now 2.79 Å away), and lies 0.3 Å off the site. At a charge of +2, it has 6 O at 1.71 to 1.83 Å, where Ti had 7 O at 1.86 to 2.22 Å (of which 1 O is now 2.70 Å away), and lies 0.5 Å off the site, and one O atom has moved 0.8 Å off its site, and two O have formed a bond of 1.55 Å.", "At a charge of +1 the defect can capture an electron from the conduction-band bottom, which frees 3.08 eV. The atoms then move, by 1.3 amu^½ Å in mass-weighted distance, and give 0.68 eV to phonons, so the emission peaks at 2.40 eV. Of that relaxation, 0.18 eV is the correction for the cell's size, mostly for the ions' polarisation beyond it. The motion and its forces are only those within the cell. By the forces that set off that motion, the phonons' mean energy is 68 meV, and so the Huang–Rhys factor is 10. That makes the band 0.51 eV wide at half its height in the cold, and 0.54 eV at 300 K. The two states' parabolas cross 2.1 eV up, which is the classical barrier to capture without light. Any error in HSE06's gap passes into these energies. Stiff modes rule the phonons' mean energy, so the Huang–Rhys factor is a lower bound. In our tests in GaN, this method's emission peaks were 0.15 to 0.9 eV too low.", "With two or more holes, this defect may have a lower structure than the search found, since the atoms around it can then bond or move in more ways than were tried. So the values that this is likeliest to change aren't given, and the others are for the structures that were found.", "The remaining notes are on the crystal's structure and ground state.", "The crystal lies 41 meV per atom above another structure of this formula, a measured one (COD 7206075) in space group I4_1/amd.", "Another structure of this formula, a measured one (COD 9001681) in space group P4_2/mnm, lies 27 meV per atom below the crystal."]}, "run_times": {"this_property": ["Our DFT code, r²SCAN single point (12 atoms, 90 k-points): 7 s on 4 vCPUs (AMD EPYC).", "Our DFT code, HSE06 single point with band energies (12 atoms, 90 k-points, bands at 5 k-points): 59 s on 16 vCPUs (AMD EPYC).", "Our DFT code, r²SCAN single point with band energies (12 atoms, 160 k-points, bands at 4 k-points): 10 s on 4 vCPUs (AMD EPYC).", "Our DFT code, r²SCAN DFPT Γ-point phonons, permittivity and Born charges with their ground state (12 atoms, 126 k-points, further k-points of its own for the field's response): 22 s on 16 vCPUs (AMD EPYC).", "pydefect, finite-size charge corrections, 26 runs: 2 to 7 s each on 4 vCPUs (AMD EPYC), summing to 82 s.", "Our DFT code, r²SCAN single point, 5 runs (96 atoms, 1 k-point): from 43 s (charged cell) to 2.5 min (spin-polarised, charged cell) on 4 vCPUs (Intel Xeon), summing to 7.7 min.", "Our DFT code, r²SCAN single point with band energies (12 atoms, 160 k-points, bands at 18 k-points): 14 s on 4 vCPUs (Intel Xeon).", "Its runs, timed or not, include those on the perfect crystal, and any on an element, but not those behind its hull of competing phases."]}}